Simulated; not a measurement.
{"formula": "Y5SiTe5", "space_group": "C2/m", "property": "orbital make-up of the electronic states", "method": {"name": "r²SCAN+rVV10, with Löwdin's projections of the states", "program": "our DFT code", "known_error": "In our tests on 61 crystals, our DFT code and VASP agreed within 0.05 eV on a centre and 1 point on a share nine times in ten, but another choice of orbitals often changes a share by 10 to 60% of itself, and typically moves a centre by 0.1 eV, or by 0.3 for an early metal's d and 0.7 for a metal's p."}, "notes": ["Our DFT code projects the states on free atoms' orbitals, made orthogonal by Löwdin's method, and our own script averages over energy, so counts and shares are approximate.", "A shell's centre is the mean energy of the middle 80% of its filled states, over all its element's atoms, and its marks are the means around their 10% and 90% points. Its count includes its share of the bonds, so a formally empty shell has one too.", "Energies are from the Fermi level, and states are counted down to −17 eV. A shell may have gaps between its marks, so its centre is a mean and needn't be a level. Weight in a distant band can pull a mark far out, and the centre too.", "Densities of states are of both spins, and are converged to about 5%, except beside narrow peaks and in dips. Those at the Fermi level are averaged over about 0.1 eV, so beside a steep edge they take in its tail.", "The rest of the states lies in shells that aren't named, such as most elements' outer s, or in no orbital, as between the atoms. Most metals' empty p shells aren't projected on, so their neighbours' counts and shares take in part of that weight.", "The d shell of Y is wide enough to take in part of the neighbours' states, so its weight in the filled states and at the Fermi level can be too high.", "These states are calculated without spin–orbit coupling, which would split Te 5p."], "values": {"filled_shells": {"Y 4d": {"electrons_per_atom": 2.0, "centre_eV": null, "lower_mark_eV": null, "upper_mark_eV": -1.0}, "Si 3p": {"electrons_per_atom": 3.3, "centre_eV": -1.9, "lower_mark_eV": -3.6, "upper_mark_eV": -1.4}, "Te 5s": {"electrons_per_atom": 1.7, "centre_eV": -11.91, "lower_mark_eV": -12.3, "upper_mark_eV": -11.2}, "Te 5p": {"electrons_per_atom": 4.6, "centre_eV": -3.52, "lower_mark_eV": -4.8, "upper_mark_eV": -2.1}}, "states_at_the_fermi_level_per_eV_per_atom": 0.22, "mean_states_per_eV_per_atom_in_ranges_from_the_fermi_level": {"−1.5 to 0 eV": 0.14, "−0.3 to 0 eV": 0.2, "0 to 0.3 eV": 0.29, "0 to 1.5 eV": 0.43}, "shares_at_the_fermi_level_percent": {"Y 4d": 84, "Te 5p": 8, "Si 3p": 3, "the rest": 5}, "states_at_the_fermi_level_per_eV_per_atom_of_its_element": {"Y 4d": 0.41, "Si 3p": 0.072, "Te 5s": 0.001, "Te 5p": 0.041}}, "structure": {"cell": {"a": 13.628, "b": 6.086, "c": 8.569, "beta": 108.67}, "sites": [["Y", "2a", 0, 0, 0], ["Y", "4i", 0.3439, 0, 0.1594], ["Y", "4i", 0.3444, 0, 0.6831], ["Si", "2b", 0, 0.5, 0], ["Te", "2d", 0, 0.5, 0.5], ["Te", "4i", 0.1645, 0, 0.8256], ["Te", "4i", 0.1717, 0, 0.3364]], "relaxed_in": "r²SCAN+rVV10", "starting_structure": "a calculated one from the Alexandria database"}, "ground_state": {"method": "r²SCAN+rVV10", "program": "our DFT code", "energy_above_hull_meV_per_atom": 0, "magnetic_order": "none"}, "notes_on_the_results": {"notes": ["Part of Y 4d lies far down, among the s bands, which pull its lower mark down to −8.7 eV, and can pull its centre too, which comes out at −3.27 eV, so neither is given as a value.", "Within 1.5 eV of the Fermi level the density of states, per eV and atom and averaged over about 0.1 eV, is highest (0.89) at the upper end of that range. Within 1.5 eV of the Fermi level it is lowest (0.005) at −0.80 eV."]}, "run_times": {"this_property": ["Our DFT code, r²SCAN+rVV10 single point with density of states (11 atoms, 245 k-points, 1,152-point k-mesh for the density of states): 72 s on 16 vCPUs (AMD EPYC)."]}}